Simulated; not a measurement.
{"formula": "MoCl4", "space_group": "P-31m", "property": "band gap", "method": {"name": "HSE06, without phonons or spin–orbit coupling", "program": "dft", "known_error": "In our one test on a magnet of a 4d or 5d metal HSE06's gap was about 2 eV wider than the measured one, and in 44 magnetic insulators of 3d metals it missed by 0.7 eV on average."}, "notes": ["Whether the gap is direct is judged in the zone of the magnetic cell, which is twice as large as the crystal's primitive cell and folds its bands.", "An atomic sphere holds only a third to three quarters of a 4d or 5d ion's spin.", "The remaining notes are on the crystal's structure and ground state.", "r²SCAN+U+rVV10 can choose the wrong magnetic order, or give one to a crystal that really has none."], "caution": "The crystal's structure or ground state is in some doubt; see the notes after the results.", "structure": {"cell": {"a": 12.193, "c": 5.861}, "sites": [["Mo", "6i", 0.1751, 0.8249, 0], ["Cl", "6k", 0.1709, 0, 0.2176], ["Cl", "6k", 0.3342, 0, 0.7641], ["Cl", "12l", 0.1672, 0.4888, 0.2469]], "relaxed_in": "r²SCAN+U+rVV10 (U = 2.7 eV on Mo)", "starting_structure": "a calculated one from the Materials Project"}, "values": {"band_gap_eV": 1.49, "gap_type": "direct", "least_direct_gap_eV": 1.49, "sizes_of_the_largest_moments_within_atomic_spheres_μB": {"Mo": 1.3}}, "ground_state": {"method": "r²SCAN+U+rVV10", "program": "dft", "energy_above_hull_meV_per_atom": 5, "band_gap_eV": 1.03, "magnetic_order": "antiferromagnetic"}, "notes_on_the_results": {"notes": ["The remaining notes are on the crystal's structure and ground state.", "A U works against bonds between atoms of Mo or W, and favours moments in their place. In this crystal, atoms of Mo or W have moments, and their polyhedra share edges or faces. Not all such neighbours really bond. But if these do, their moments, their couplings and the gap may be false, and a form with shorter bonds may be more stable.", "The gap in r²SCAN+U+rVV10 may be too narrow, but a U on Mo or W can also open a gap in a crystal that is really a metal."]}, "run_times": {"this_property": ["HSE06 single point with band energies, 2 runs (60 atoms, 4 k-points, bands at 3 k-points, spin-polarised): 3.2 to 3.5 min each on 32 vCPUs (Intel Xeon).", "PBEsol+U single point, 2 runs (60 atoms, 4 k-points, spin-polarised): 15 to 18 s each on 16 vCPUs (Intel Xeon).", "PBEsol+U search for the lowest filling of the orbitals (60 atoms, 4 k-points, spin-polarised, light settings): 5.0 min on 16 vCPUs (Intel Xeon).", "Together these used 5.1 vCPU-hours."]}}